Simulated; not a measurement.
{"formula": "Cu4GaP10", "space_group": "R3m", "property": "orbital make-up of the electronic states", "method": {"name": "r²SCAN, with Löwdin's projections of the states", "program": "our DFT code", "known_error": "In our tests on 61 crystals, our DFT code and VASP agreed within 0.05 eV on a centre and 1 point on a share nine times in ten, but another choice of orbitals often changes a share by 10 to 60% of itself, and typically moves a centre by 0.1 eV, or by 0.3 for an early metal's d and 0.7 for a metal's p."}, "notes": ["Our DFT code projects the states on free atoms' orbitals, made orthogonal by Löwdin's method, and our own script averages over energy, so counts and shares are approximate.", "A shell's centre is the mean energy of the middle 80% of its filled states, over all its element's atoms, and its marks are the means around their 10% and 90% points. Its count includes its share of the bonds, so a formally empty shell has one too.", "Energies are from the Fermi level, and states are counted down to −12 eV, or −17 for Ga 4s, Ga 4p and P 3p. A shell may have gaps between its marks, so its centre is a mean and needn't be a level. Weight in a distant band can pull a mark far out, and the centre too.", "Densities of states are of both spins, and are converged to about 5%, except beside narrow peaks and in dips. Those at the Fermi level are averaged over about 0.1 eV, so beside a steep edge they take in its tail.", "The rest of the states lies in shells that aren't named, such as most elements' outer s, or in no orbital, as between the atoms. Most metals' empty p shells aren't projected on, so their neighbours' counts and shares take in part of that weight."], "values": {"filled_shells": {"Cu 3d": {"electrons_per_atom": 9.7, "centre_eV": -2.72, "lower_mark_eV": -4.1, "upper_mark_eV": -1.4}, "Ga 4s": {"electrons_per_atom": 1.3, "centre_eV": -6.02, "lower_mark_eV": -9.9, "upper_mark_eV": -1.7}, "Ga 4p": {"electrons_per_atom": 2.1, "centre_eV": -3.55, "lower_mark_eV": -11.0, "upper_mark_eV": -0.7}, "P 3p": {"electrons_per_atom": 3.5, "centre_eV": -4.24, "lower_mark_eV": -9.6, "upper_mark_eV": -0.8}}, "states_at_the_fermi_level_per_eV_per_atom": 0.29, "mean_states_per_eV_per_atom_in_ranges_from_the_fermi_level": {"−1.5 to 0 eV": 0.57, "−0.3 to 0 eV": 0.51, "0 to 0.3 eV": 0.18, "0 to 1.5 eV": 0.051}, "shares_at_the_fermi_level_percent": {"P 3p": 62, "Cu 3d": 26, "Ga 4p": 1, "the rest": 11}, "states_at_the_fermi_level_per_eV_per_atom_of_its_element": {"Cu 3d": 0.28, "Ga 4s": 0.011, "Ga 4p": 0.045, "P 3p": 0.27}}, "structure": {"cell": {"a": 7.061, "c": 17.557}, "sites": [["Cu", "3a", 0, 0, 0], ["Cu", "9b", 0.1301, 0.8699, 0.4659], ["Ga", "3a", 0, 0, 0.5858], ["P", "3a", 0, 0, 0.1257], ["P", "9b", 0.1654, 0.8346, 0.3346], ["P", "9b", 0.1639, 0.8361, 0.8313], ["P", "9b", 0.1684, 0.8316, 0.9551]], "relaxed_in": "r²SCAN", "starting_structure": "a calculated one, made by putting other elements into a structure from the Materials Project or the Crystallography Open Database and relaxing it with the learned potential PET-OMat"}, "ground_state": {"method": "r²SCAN", "program": "our DFT code", "energy_above_hull_meV_per_atom": 64, "magnetic_order": "none"}, "notes_on_the_results": {"notes": ["Within 1.5 eV of the Fermi level the density of states, per eV and atom and averaged over about 0.1 eV, is highest (0.67) at −0.90 eV. Unaveraged, it is under 0.002, as in a gap or a very light band, from about +0.74 to +0.99 eV."]}, "run_times": {"this_property": ["Our DFT code, r²SCAN single point with density of states (15 atoms, 6×6×6 k-mesh, 12×12×12 k-mesh for the density of states): 48 s on 16 vCPUs (AMD EPYC)."]}}